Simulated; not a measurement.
{"formula": "K3Np2O7", "space_group": "P-1", "property": "relaxed structure and formation energy", "method": {"name": "r²SCAN+U (U = 1 eV on Np)", "program": "dft", "known_error": "On 18 oxides and halides of Np and Pu in our tests, each left out of the fit of its elements' energies, it missed measured formation enthalpies by 0.04 eV per atom on average, but, partly against estimated enthalpies, it put some halides 0.05 to 0.27 too low."}, "notes": ["A learned potential took the relaxation's first steps, and DFT finished it. No distortion of lower symmetry was looked for, except any that an order of spins or orbitals brings, so the crystal may be unstable against one.", "The values with spin–orbit coupling rest on a further run, with no atom moved and the spins started along c. All the others leave it out.", "The hull is built from a list of measured and predicted phases of these elements, in the same method. Most of those were relaxed by a learned potential and then loosely by DFT, which in a few left the potential's cell as it was.", "The energies of the metals with a U, and of O₂, F₂ and Cl₂, each have a shift that is fitted to measured formation enthalpies.", "A label such as K1 counts that element's sites, in the structure's order.", "The formation energy is relative to bcc K, Np's fitted energy and O₂'s fitted energy.", "The moments on neptunium are the spins alone, without the orbital moment, which opposes the spin and is usually as large or larger. The real moments on neptunium, and their order, may be quite different, or they may vanish.", "Neptunium has no stable isotope, so this crystal is radioactive.", "The formation energy isn't corrected for spin–orbit coupling.", "In our tests on NpO₂ and PuO₂, the gap in r²SCAN+U was 0.9 to 1.4 eV too narrow (against the measured gaps in McCleskey et al., J. Appl. Phys. 113, 013515, 2013).", "With spin–orbit coupling a gap in r²SCAN+U is usually too narrow, so it needn't be nearer the real one than the gap without.", "r²SCAN+U can choose the wrong magnetic order, or give one to a crystal that really has none.", "With a U, an order of the f orbitals can distort a crystal far more than it really does."], "caution": "Some of these results are doubtful; see the notes after them.", "structure": {"cell": {"a": 6.091, "b": 6.093, "c": 11.276, "alpha": 89.87, "beta": 74.49, "gamma": 89.97}, "sites": [["K", "2i", 0.0592, 0.2487, 0.3793], ["K", "2i", 0.2506, 0.2504, 0], ["K", "2i", 0.438, 0.2491, 0.6204], ["Np", "2i", 0.1526, 0.7503, 0.1946], ["Np", "2i", 0.3484, 0.7496, 0.8035], ["O", "2i", 0.0574, 0.7543, 0.371], ["O", "2i", 0.1042, 0.9897, 0.8106], ["O", "2i", 0.1065, 0.5102, 0.8096], ["O", "2i", 0.2518, 0.7471, 0.0085], ["O", "2i", 0.4117, 0.4907, 0.194], ["O", "2i", 0.414, 0.0115, 0.1927], ["O", "2i", 0.4339, 0.7511, 0.6232]], "relaxed_in": "r²SCAN+U (U = 1 eV on Np)", "before_relaxation": {"source": "a calculated one from the Alexandria database", "space_group": "I4/mmm", "cell": {"a": 4.306, "c": 22.045}, "sites": [["K", "2a", 0, 0, 0], ["K", "4e", 0, 0, 0.1906], ["Np", "4e", 0, 0, 0.4031], ["O", "2b", 0, 0, 0.5], ["O", "4e", 0, 0, 0.3144], ["O", "8g", 0, 0.5, 0.0955]]}}, "values": {"formation_energy_eV_per_atom": -2.762, "energy_above_hull_meV_per_atom": 32, "band_gap_eV": 1.57, "gap_is_direct": false, "least_direct_gap_eV": 1.77, "density_g_per_cm3": 5.79, "volume_Å3_per_atom": 16.8, "magnetic_order": "antiferromagnetic", "kind_of_order_is_decided_in_this_method": true, "net_moment_μB_per_formula_unit": 0.0, "band_gap_with_spin_orbit_eV": 1.39, "dimensions_of_bonding": 3, "is_polar": false, "nearest_neighbours_Å": {"Np–O": 1.92, "K–O": 2.65}, "neighbours": {"K1 and K3": "9 O at 2.65 to 3.10 Å", "K2": "12 O at 2.98 to 3.09 Å [KO₁₂ cuboctahedron]", "Np1": "6 O at 1.92 to 2.25 Å [NpO₆ octahedron, uneven bonds]", "Np2": "6 O at 1.96 to 2.23 Å [NpO₆ octahedron, uneven bonds]", "O1": "1 Np at 1.92 Å and 5 K at 2.71 to 3.10 Å", "O2, O3, O4, O5 and O6": "2 Np at 2.02 to 2.25 Å (176 to 179° apart) and 4 K at 2.96 to 3.09 Å", "O7": "1 Np at 1.96 Å and 5 K (1 at 2.65 and 4 at 3.01 to 3.08 Å)"}, "shortest_distances_of_other_pairs_Å": {"K–Np": 3.63}, "lowest_mixture_of_other_formulas": [{"formula": "K2NpO4", "space_group": "I4/mmm", "share_of_atoms": 0.875, "formation_energy_eV_per_atom": -2.67, "structure_is_from": "the Materials Project"}, {"formula": "NpO2", "space_group": "Fm-3m", "share_of_atoms": 0.125, "formation_energy_eV_per_atom": -3.662, "structure_is_from": "the Materials Project"}], "energy_above_that_mixture_meV_per_atom": 32}, "notes_on_the_results": {"notes": ["The crystal's structure is within 0.1 Å of space group Cmcm.", "The crystal's relaxation began in space group I4/mmm with 12 atoms in the primitive cell, and didn't keep that symmetry.", "Through its 6 O, each Np shares corners with 5 Np (Np–O–Np 176 to 179°). That count leaves out K.", "No other structure of this formula was found to lie lower.", "Occupations of the f shells' natural orbitals, out of 1 for each spin, with U = 1 eV on Np: Np2, majority 1.00, 0.38, 0.36 × 2, 0.15, 0.14 × 2 and minority 0.26, 0.25, 0.24, 0.13 × 3, 0.00; Np1, majority 0.99, 0.98, 0.44, 0.19 × 2, 0.09, 0.07 and minority 0.28, 0.16, 0.15, 0.08 × 2, 0.04, 0.00. These 5f orbitals are found without spin–orbit coupling, which would mix them, so the real states are combinations of them.", "The electrons with a U may settle in several states, and this is the lowest that a search found in this cell. The orbitals with a U have less symmetry than the starting structure, and the atoms were free to follow.", "The band gap is indirect, from the zone-boundary point k = (0.5, 0.5, 0.5) to the zone-boundary point k = (0, 0, 0.5). The least direct gap lies at the zone-boundary point k = (0.5, 0.5, 0.5). Here k is in the reciprocal axes of the conventional cell."]}, "run_times": {"relaxation_and_ground_state": ["The learned potential PET-OMat, first guess at the structure, which DFT may not use (12 atoms): 8 s on 4 vCPUs (Intel Xeon).", "r²SCAN+U single point, 20 runs: from 28 s (12 atoms, 100 k-points, light settings) to 16 min (24 atoms, 64 k-points, spin-polarised, light settings) on 4 vCPUs, summing to 60 min.", "r²SCAN+U single point, 4 runs (spin-polarised): from 10 s (12 atoms, 140 k-points, light settings) to 26 s (24 atoms, 12 k-points, light settings) on 16 vCPUs, summing to 72 s.", "r²SCAN+U search for the lowest filling of the orbitals, 2 runs (spin-polarised, light settings): 1.8 min (24 atoms, 9 k-points) and 2.0 min (12 atoms, 25 k-points) on 4 vCPUs.", "r²SCAN+U relaxation, 6 runs (spin-polarised): from 2.7 min (12 atoms, 243 k-points, 7 steps) to 14 min (24 atoms, 48 k-points, 21 steps) on 16 vCPUs, summing to 36 min.", "r²SCAN+U relaxation, 3 runs (spin-polarised): from 6.8 min (12 atoms, 200 k-points, 5 steps) to 91 min (24 atoms, 24 k-points, 28 steps) on 4 vCPUs (Intel Xeon 6975P-C), summing to 2.6 h.", "r²SCAN+U relaxation (24 atoms, 96 k-points, spin-polarised, 2 steps): 54 s on one H100 GPU.", "r²SCAN+U single point with band energies, 2 runs (24 atoms, 96 k-points, spin-polarised): 5.0 min (bands at 48 k-points) and 5.5 min (bands at 107 k-points) on 16 vCPUs (Intel Xeon).", "r²SCAN+U single point with band energies (24 atoms, 24 k-points, bands at 13 k-points, spin-polarised): 3.7 min on 4 vCPUs (Intel Xeon 6975P-C).", "r²SCAN+U+SOC single point with band energies (24 atoms, 24 k-points, bands at 13 k-points): 8.2 min on 16 vCPUs (AMD EPYC).", "r²SCAN+U+SOC single point with band energies (24 atoms, 24 k-points, with a search for the band edges over many further k-points): 48 min on 32 vCPUs (AMD EPYC).", "Together these used 56 vCPU-hours and 54 s of an H100."]}}